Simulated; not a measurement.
{"formula": "ZrAuIn", "space_group": "F-43m", "property": "self-trapping of a carrier as a small polaron", "of": {"carrier": "electron"}, "method": {"name": "r²SCAN supercell at one k-point, searched from several distortions in PBEsol, with the carrier's self-interaction avoided by taking its energy from an orbital of the distorted, neutral cell and its forces from a run with a twentieth of it", "program": "VASP 6.6.1, with our DFT code for the permittivities", "known_error": "In 34 cases in oxides and halides, of which only three were free holes, it agreed with measurement on whether a carrier traps itself."}, "notes": ["A starting distortion around a single atom was calculated for Zr and In, and for no other element.", "The values leave out spin–orbit coupling.", "The remaining notes are on the crystal's structure and ground state.", "In an intermetallic compound, boride, carbide or silicide of a transition metal, the gap in r²SCAN can be too wide as well as too narrow.", "With spin–orbit coupling a gap in r²SCAN is usually too narrow, so it needn't be nearer the real one than the gap without."], "values": {"trapping_energy_eV": 0.0}, "structure": {"cell": {"a": 6.467}, "sites": [["Zr", "4a", 0, 0, 0], ["Au", "4c", 0.25, 0.25, 0.25], ["In", "4b", 0.5, 0.5, 0.5]], "relaxed_in": "r²SCAN", "starting_structure": "a calculated one from the Materials Project"}, "ground_state": {"method": "r²SCAN", "program": "our DFT code", "energy_above_hull_meV_per_atom": 0, "magnetic_order": "none"}, "notes_on_the_results": {"notes": ["The supercell has 48 atoms, and its images lie 11.2 Å apart. In that cell, at one mean-value k-point, away from Γ, VASP relaxed four starting distortions with PBEsol, in which none bound the electron, and then the likeliest of them with r²SCAN. In r²SCAN, at that k-point, the undistorted cell's lowest empty orbital is 53% on Zr, 34% on Au and 13% on In, counting only what lies within spheres about the atoms, which would miss much of it if it is s-like.", "No self-trapped electron was found. From the likeliest starting structure it spread too far to count as localised in both functionals, even when the forces that it exerts on the atoms were artificially increased. So the trapping energy is given as 0. A large polaron, wider than the cell, isn't ruled out."]}, "run_times": {"this_property": ["Our DFT code, r²SCAN single point (3 atoms, 5×5×5 k-mesh): 4 s on 4 vCPUs (AMD EPYC).", "Our DFT code, r²SCAN DFPT Γ-point phonons, permittivity and Born charges with their ground state (3 atoms, 8×8×8 k-mesh, further k-points of its own for the field's response): 15 s on 4 vCPUs (Intel Xeon 6975P-C)."]}}